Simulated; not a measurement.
{"formula": "Hf2Rh5Ir", "space_group": "Pbam", "property": "electric field gradients and quadrupole couplings", "method": {"name": "r²SCAN", "program": "dft", "known_error": "These runs use's own PAW data, which differ from the ground state's."}, "notes": ["The gradients are for atoms at rest. Vzz is the tensor's principal value of largest size. A coupling is the size of eQVzz/h, for the isotope's tabulated quadrupole moment Q (Stone, IAEA, INDC(NDS)-0833, 2021). A site's number counts its element's sites in the structure's order.", "Spin–orbit coupling is left out, which can move the gradients at and beside Hf and Ir. In our tests it moved some heavy elements' by next to nothing, and Bi's in Bi₂Se₃ by over half."], "caution": "Some of these results are doubtful; see the notes after them.", "structure": {"cell": {"a": 5.543, "b": 11.088, "c": 3.922}, "sites": [["Hf", "4g", 0.2484, 0.1256, 0], ["Rh", "2b", 0, 0, 0.5], ["Rh", "4g", 0.2489, 0.3759, 0], ["Rh", "4h", 0.0015, 0.7489, 0.5], ["Ir", "2d", 0, 0.5, 0.5]], "relaxed_in": "r²SCAN", "starting_structure": "a guess, made by putting other elements into another crystal's structure, and relaxing or resizing it with learned potentials"}, "values": {"sites": {"Hf": {"Vzz_1e21_V_per_m2": 1.45, "asymmetry": 0.14, "isotope": "177Hf", "quadrupole_coupling_size_MHz": 118, "highest_NQR_line_MHz": 25.3}, "Rh1": {"Vzz_1e21_V_per_m2": -3.91, "asymmetry": 0.1}, "Rh2": {"Vzz_1e21_V_per_m2": -3.67, "asymmetry": 0.17}, "Rh3": {"Vzz_1e21_V_per_m2": -4.04, "asymmetry": 0.03}, "Ir": {"Vzz_1e21_V_per_m2": -7.25, "asymmetry": 0.09, "Vzz_axis": "at 45° to its shortest bond (to Rh)", "isotope": "191Ir", "quadrupole_coupling_size_MHz": 143, "highest_NQR_line_MHz": 71.7}}}, "ground_state": {"method": "r²SCAN", "program": "dft", "energy_above_hull_meV_per_atom": 0, "magnetic_order": "none"}, "notes_on_the_results": {"notes": ["At Ir, a coarser mesh of k-points changes the gradient by 6%.", "Among the atoms of Ir, Vzz lies along 2 different directions.", "By Löwdin's projections in the DFT code, Ir's d orbitals hold 7.92 electrons, and dxy + dx²−y² − (dxz + dyz)/2 − dz² is +0.07, with z along the axis of Vzz. These counts move charge from anions to cations, so they compare only between sites with like neighbours, and to about 0.03 electron. A positive imbalance makes Vzz more positive, but uneven p orbitals, which aren't counted, often outweigh it.", "The gradient at Ir is less sure than the known error says.", "At Hf, Rh1, Rh2 and Rh3, a coarser mesh of k-points may change the gradient by up to a quarter, or by 0.04 × 10²¹ V/m² where it is small."]}, "run_times": {"this_property": ["r²SCAN single point with electric field gradients (16 atoms, 800 k-points): 4.4 min on 4 vCPUs (Intel Xeon).", "r²SCAN single point with electric field gradients on a coarser k-mesh as a check (16 atoms, 378 k-points): 81 s on 4 vCPUs (Intel Xeon).", "r²SCAN single point (16 atoms, 378 k-points): 52 s on 16 vCPUs (Intel Xeon).", "Together these used 37 vCPU-minutes."]}}